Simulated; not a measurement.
{"formula": "Cd2Sn2SbP3", "space_group": "C2", "property": "electronic permittivity and Born charges", "method": {"name": "HSE06 perturbation theory, with the ions held, on the structure from r²SCAN+rVV10", "program": "dft", "known_error": "In our tests of HSE06 on 19 crystals without moments, the electronic permittivity was typically 2% from the measured one, and at worst 35% too low."}, "notes": ["The structure's stability wasn't tested in HSE06.", "The remaining notes are on the crystal's structure and ground state.", "The ground state's two gaps alone don't show whether spin–orbit coupling has inverted the bands."], "caution": "Some of these results are doubtful; see the notes after them.", "structure": {"cell": {"a": 13.273, "b": 6.029, "c": 6.097, "beta": 116.65}, "sites": [["Cd", "4c", 0.1358, 0, 0.8632], ["Sn", "4c", 0.1286, 0.5332, 0.3909], ["Sb", "2a", 0, 0.2603, 0], ["P", "2b", 0, 0.7672, 0.5], ["P", "4c", 0.2505, 0.2739, 0.7393]], "relaxed_in": "r²SCAN+rVV10", "starting_structure": "a calculated one from the Open Quantum Materials Database"}, "values": {"electronic_permittivity": null, "refractive_index": null, "principal_refractive_indices": null, "birefringence": null, "reflectance_below_the_gap": null, "electronic_polarisability_Å3_per_formula_unit": null, "electronic_permittivity_tensor": null, "born_charges_e": null}, "ground_state": {"method": "r²SCAN+rVV10", "program": "dft", "energy_above_hull_meV_per_atom": 25, "magnetic_order": "none"}, "notes_on_the_results": {"notes": ["The numbers that follow are only as calculated, and are too unsure to count as results. The response to a field didn't converge with the k-points of our usual mesh, and no finer one was run.", "Electronic permittivity ε∞, with the ions held: 10.09 along b, and from 10.02 to 10.45 in the plane of a and c, with a mean of 10.19. Well below the gap and above the vibrations, the mean gives a refractive index of 3.191, and the birefringence is 0.068.", "Born charges in e, as means over directions: Cd +2.11, Sn +2.47, Sb −1.53 (principal values −1.86, −1.41 and −1.33), P1 −2.61 (principal values −3.04, −2.45 and −2.33), P2 −2.50 (principal values −2.74, −2.58 and −2.17).", "Where the gap without exact exchange is narrow or closed, as it is here, HSE06's electronic permittivity can be far off.", "Spin–orbit coupling may invert the bands, and these values, which leave it out, could then be far off.", "The remaining notes are on the crystal's structure and ground state.", "In r²SCAN+rVV10, a gap as narrow as this crystal's is often half the real one, or less."]}, "run_times": {"this_property": ["HSE06 single point (8 atoms, 36 k-points): 18 s on 16 vCPUs (AMD EPYC).", "HSE06 DFPT permittivity and Born charges with their ground state (8 atoms, 36 k-points): 16 min on 16 vCPUs (AMD EPYC).", "Together these used 4.3 vCPU-hours."]}}